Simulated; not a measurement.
{"formula": "CaLa2Pd2", "space_group": "P4/mbm", "property": "optical response and colour of a metal", "method": {"name": "r²SCAN", "program": "dft", "known_error": "In our tests on 21 metals, its reflectance near 633 nm missed the measured one by 4 percentage points in the median, but by 19 to 28 in copper, TiN and AuAl₂, and in an earlier test by 38 in VN."}, "notes": ["The spectrum is that of independent particles, without local fields or spin–orbit coupling. The free electrons' damping isn't calculated, but taken as 0.1 eV. The transitions between bands are smeared by 0.1 eV, and their lifetimes, which would smooth peaks and dips, are left out.", "A reflectance is a flat surface's at normal incidence, and the colour is that of its mirror reflection in daylight. They and ε are means over polarisations. The film is free-standing and has that mean ε, and the sunlight is AM1.5G. The sphere is far smaller than the wavelength, and a value for a range is a mean over photon energy. The dip is the lowest clear local minimum from 390 to 750 nm, and its place is only rough.", "r²SCAN misplaces the f levels of La, so the transitions from or to them are unreliable.", "The lowest plasmon is taken as the first energy at which ε₁ rises through zero with an ε₂ under 2, or under 5 if that zero is sharp. The strongest peak of energy loss can lie far higher. Over 8 eV ε₁ often grazes zero, so the plasmon can be many eV wide, and another zero could have counted. Its energy hasn't been tested against measurement."], "structure": {"cell": {"a": 8.066, "c": 4.167}, "sites": [["Ca", "2a", 0, 0, 0], ["La", "4h", 0.1628, 0.6628, 0.5], ["Pd", "4g", 0.3689, 0.8689, 0]], "relaxed_in": "r²SCAN", "starting_structure": "a calculated one from the Alexandria database"}, "values": {"unscreened_plasma_energy_of_free_electrons_eV": 3.11, "polarisation_of_plasmon_and_onset": "none, as they are those of the mean ε", "lowest_plasmon_eV": 10.11, "interband_onset_eV": null, "reflectance_percent": {"450 nm": 46, "550 nm": 53, "633 nm": 52, "650 nm": 53}, "permittivity_at_633_nm": {"ε1": -2.4, "ε2": 15}, "dip_in_reflectance": {"wavelength_nm": 390, "reflectance_percent": 38}, "interband_ε2": {"0.5 eV": 59, "0.75 eV": 45, "1 eV": 39, "1.25 eV": 27, "1.5 eV": 18, "2 eV": 15, "3 eV": 8.5, "5 eV": 6.8}, "plasmonic_quality_−ε1/ε2_at_633_nm": 0.17, "colour_CIELAB": {"L*": 77, "a*": -2, "b*": 7, "C*": 7}, "sunlight_absorbed_by_an_opaque_piece_percent": 43, "daylight_through_a_10_nm_film_percent": 32, "width_of_hyperbolic_range_eV": 0.0, "absorption_of_a_small_sphere_in_water_um2_per_um3": {"400 to 700 nm": 23, "700 to 1350 nm": 6.4}, "mean_interband_ε2_from_800_to_2500_nm": 36}, "ground_state": {"method": "r²SCAN", "program": "dft", "energy_above_hull_meV_per_atom": 12, "magnetic_order": "none"}, "notes_on_the_results": {"notes": ["The mean ε₁ first rises through zero at 3.04 eV, but with an ε₂ of 8.5 that is too damped to count as a plasmon. The lowest zero that is sharp, or has little loss, is the plasmon at 10.11 eV.", "The mean ε₂ of the transitions between bands is already over 1 at 0.3 eV, the lowest energy that is looked at, so no onset is given. A clear window, in which it stays under 1 just above the plasmon, is looked for only where the plasmon lies under 5 eV.", "At 633 nm, depending on the polarisation, it reflects 51% across c and 54% along c, a contrast of 3 points.", "The absorption of a small sphere of it in water has no strong, clear peak between 0.5 and 5 eV, but rises to 78 μm² per μm³ by 5 eV. The sphere's plasmon needs ε₁ near −3.5 and a small ε₂.", "From 2.81 eV to 3.10 eV, ε₁ is negative for one polarisation and positive for another, and that is the widest of several such stretches. But to count as hyperbolic it has to be larger in size than ε₂ in both, and no such range is 0.05 eV wide. Within that stretch it comes nearest at 3.00 eV, where ε is −1.0 + 7.9i across c and 1.3 + 9.7i along c."]}, "run_times": {"this_property": ["r²SCAN single point with independent-particle optics (10 atoms, 216 k-points, 153 empty bands, k·p interpolation between the k-points): 35 min on 4 vCPUs (AMD EPYC)."]}}